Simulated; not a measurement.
{"formula": "C16H14O4S2", "space_group": "P-1", "property": "band gap", "method": {"name": "HSE06, without phonons or spin–orbit coupling, but for the values that name the coupling", "program": "dft", "known_error": ""}, "notes": ["Coordinates of k are in the reciprocal axes of the conventional cell."], "caution": "The crystal's structure or ground state is in some doubt; see the notes after the results.", "values": {"band_gap_eV": 3.78, "gap_type": "indirect", "valence_top_at": "zone-boundary point k = (0, 0.5, 0.5)", "conduction_bottom_at": "zone-boundary point k = (0.5, 0, 0.5)", "least_direct_gap_eV": 3.87, "least_direct_gap_at": "zone-boundary point k = (0, 0.5, 0.5)", "band_gap_with_spin_orbit_eV": 3.78}, "structure": {"cell": {"a": 5.995, "b": 7.199, "c": 17.572, "alpha": 83.83, "beta": 85.39, "gamma": 74.91}, "sites": [["C", "2i", -0.007, 0.0398, 0.3972], ["C", "2i", 0.0314, 0.7612, 0.6166], ["C", "2i", 0.1194, 0.3339, 0.4191], ["C", "2i", 0.0876, 0.6586, 0.1908], ["C", "2i", 0.1464, 0.0483, 0.6372], ["C", "2i", 0.1988, 0.6524, 0.6658], ["C", "2i", 0.2202, 0.2632, 0.0738], ["C", "2i", 0.2921, 0.3117, -0.0008], ["C", "2i", 0.3153, 0.9373, 0.6853], ["C", "2i", 0.3116, 0.8334, 0.9705], ["C", "2i", 0.3417, 0.7387, 0.7002], ["C", "2i", 0.3818, 0.884, 0.8959], ["C", "2i", 0.3836, 0.1638, 0.1262], ["C", "2i", 0.42, 0.2846, 0.5032], ["C", "2i", 0.4021, 0.6776, 0.1033], ["C", "2i", 0.4728, 0.7358, 0.0236], ["H", "2i", 0.0959, 0.3273, 0.8138], ["H", "2i", 0.0376, 0.3008, 0.0918], ["H", "2i", 0.1214, 0.2033, 0.6266], ["H", "2i", 0.1213, 0.953, 0.4351], ["H", "2i", 0.1295, 0.8692, 0.988], ["H", "2i", 0.167, 0.3852, 0.9577], ["H", "2i", 0.1158, 0.7502, 0.2328], ["H", "2i", 0.1772, 0.5092, 0.2071], ["H", "2i", 0.2158, 0.4985, 0.6777], ["H", "2i", 0.2553, 0.961, 0.8552], ["H", "2i", 0.3185, 0.3968, 0.5379], ["H", "2i", 0.4685, 0.6521, 0.7388], ["H", "2i", 0.5343, 0.3437, 0.4618], ["H", "2i", 0.4819, 0.8367, 0.4609], ["O", "2i", 0.1112, 0.5054, 0.4097], ["O", "2i", 0.1711, 0.7204, 0.1157], ["O", "2i", 0.269, 0.2068, 0.464], ["O", "2i", 0.4639, 0.4021, 0.8478], ["S", "2i", 0.2668, 0.1127, 0.2194], ["S", "2i", 0.4746, 0.0755, 0.7246]], "relaxed_in": "r²SCAN+rVV10", "starting_structure": "a measured one from the Crystallography Open Database"}, "ground_state": {"method": "r²SCAN+rVV10", "program": "dft", "energy_above_hull_meV_per_atom": 192, "band_gap_eV": 3.05, "magnetic_order": "none"}, "notes_on_the_results": {"notes": ["Spin–orbit coupling doesn't change the gap in r²SCAN on this structure, and so is taken not to change HSE06's.", "The remaining notes are on the crystal's structure and ground state.", "The crystal's relaxation moved far from the starting structure.", "Its volume ends 6% smaller and its cell's b ends 6% shorter than in the measured structure from which it began. The calculation leaves out thermal and zero-point expansion."]}, "run_times": {"this_property": ["HSE06 single point with band energies (72 atoms, 12 k-points, bands at 7 k-points): 36 s on 32 vCPUs (AMD EPYC).", "r²SCAN single point, 2 runs (72 atoms): 9 s (16 k-points) and 22 s (60 k-points) on 16 vCPUs (AMD EPYC).", "r²SCAN single point with band energies, 2 runs (72 atoms, 16 k-points): 31 s (bands at 68 k-points) and 31 s (bands at 38 k-points) on 16 vCPUs.", "r²SCAN+SOC single point with band energies (72 atoms, 16 k-points, with a search for the band edges over many further k-points): 37 s on 16 vCPUs (Intel Xeon).", "Together these used 54 vCPU-minutes.", "Of these, the runs added for a study of the band edges with spin–orbit coupling (methods run: r²SCAN, r²SCAN+SOC) used 35 vCPU-minutes.", "A calculation may also rest on runs that weren't added for it."]}}